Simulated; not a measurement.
{"formula": "BaLa2MnSe5", "space_group": "I4/mcm", "property": "band gap and magnetic moments under pressure", "method": {"name": "r²SCAN+rVV10, from cells of slightly less and more volume with the shape and atoms relaxed, at 0 K", "program": "dft", "known_error": "In our tests of r²SCAN on nine mostly stiff crystals without moments, the gap's dE/d ln V was on average 1.0 eV from the measured one and its dE/dP 7 meV per GPa, though a soft crystal's error per GPa can be many times that, and those tests say nothing of a magnet's slopes."}, "notes": ["The remaining notes are on the crystal's structure and ground state.", "Without a U, the gap in r²SCAN+rVV10 of a compound with moments on an open d shell can be several times too narrow.", "r²SCAN+rVV10 can choose the wrong magnetic order, or give one to a crystal that really has none."], "values": {"gap_slope_with_pressure_meV_per_GPa": -39.0, "gap_slope_with_log_volume_eV": 2.06, "least_direct_gap_slope_with_log_volume_eV": 1.95, "log_moment_slope_with_log_volume": 0.1, "hydrostatic_bulk_modulus_GPa": 52.9}, "structure": {"cell": {"a": 8.274, "c": 14.383}, "sites": [["Ba", "4a", 0, 0, 0.25], ["La", "8h", 0.1591, 0.6591, 0], ["Mn", "4b", 0, 0.5, 0.25], ["Se", "4c", 0, 0, 0], ["Se", "16l", 0.1545, 0.6545, 0.3642]], "relaxed_in": "r²SCAN+rVV10", "starting_structure": "a guess, made by putting other elements into another crystal's structure, and relaxing or resizing it with learned potentials"}, "ground_state": {"method": "r²SCAN+rVV10", "program": "dft", "energy_above_hull_meV_per_atom": 0, "band_gap_eV": 1.31, "magnetic_order": "antiferromagnetic"}, "notes_on_the_results": {"notes": ["With 2% less and more volume (steps of 0.02 in ln V), and the shape and atoms relaxed, in the same magnetic order, the pressure changes by +1.10 and −1.02 GPa, which is a bulk modulus of 52.9 GPa. Each 1% of volume changes a by 0.33% and c by 0.33%.", "The r²SCAN+rVV10 gap changes by −43 meV when squeezed and by +39 meV when stretched, so dE/d ln V is 2.06 eV and dE/dP is −39.0 meV per GPa.", "The least direct gap changes by −39 meV when squeezed and by +39 meV when stretched, so its dE/d ln V is 1.95 eV and its dE/dP is −36.8 meV per GPa.", "The integral of the spin density's size, which is 0.55 μB per atom, changes by −0.20% when squeezed and by +0.18% when stretched, so d ln m/d ln V is 0.10."]}, "run_times": {"this_property": ["r²SCAN+rVV10 relaxation in a fixed cell, 5 runs (18 atoms, 75 k-points, spin-polarised): from 25 s (1 step) to 70 s (4 steps) on 16 vCPUs (AMD EPYC), summing to 3.8 min.", "r²SCAN+rVV10 single point with band energies, 3 runs (18 atoms, 75 k-points, bands at 21 k-points, spin-polarised): 32 to 36 s each on 16 vCPUs (AMD EPYC), summing to 1.7 min.", "Together these used 88 vCPU-minutes."]}}